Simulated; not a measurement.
{"formula": "Rb4VTe4", "space_group": "P4_2/nmc", "property": "band gap", "method": {"name": "HSE06, without phonons or spin–orbit coupling, but for the values that name the coupling", "program": "dft", "known_error": "In our tests on 44 magnetic insulators of 3d metals, HSE06 missed the measured gap, mostly an edge of absorption, by 0.7 eV on average, and was usually too wide."}, "notes": ["HSE06 can open a false gap in a magnetic chalcogenide, pnictide or intermetallic compound of V, Cr, Fe, Co or Ni that is really a metal, or make a real gap far too wide: in one of our tests three times the measured one.", "That is with the moments along c, and is only an estimate, since a magnet's band edges may be other states in the two methods.", "The remaining notes are on the crystal's structure and ground state.", "r²SCAN+rVV10 can choose the wrong magnetic order, or give one to a crystal that really has none."], "caution": "The crystal's structure or ground state is in some doubt; see the notes after the results.", "values": {"band_gap_eV": 1.55, "gap_type": "direct", "valence_top_at": "Γ", "conduction_bottom_at": "Γ", "least_direct_gap_eV": 1.55, "band_gap_with_spin_orbit_eV": 1.53}, "structure": {"origin_choice": 2, "cell": {"a": 10.138, "c": 7.54}, "sites": [["Rb", "8g", 0.25, 0.0252, 0.5842], ["V", "2a", 0.75, 0.25, 0.75], ["Te", "8g", 0.25, 0.5362, 0.0669]], "relaxed_in": "r²SCAN+rVV10", "starting_structure": "a guess, made by putting other elements into another crystal's structure, and relaxing or resizing it with learned potentials"}, "ground_state": {"method": "r²SCAN+rVV10", "program": "dft", "energy_above_hull_meV_per_atom": 2, "band_gap_eV": 0.34, "band_gap_with_spin_orbit_eV": 0.33, "magnetic_order": "ferromagnetic", "kind_of_order_is_decided_in_this_method": false}, "notes_on_the_results": {"notes": ["Both edges belong to the majority spin.", "The gap with spin–orbit coupling is HSE06's, less the 0.02 eV that the coupling takes from the gap in r²SCAN+rVV10 on this structure.", "The coupling changes the ground state's gap by at most a third, and on average narrows its direct gaps by under a third of the least one, so the bands are taken not to be inverted by it.", "The remaining notes are on the crystal's structure and ground state.", "The magnetic order is undecided, since the lowest states are too close to rank with confidence. The spins lie 7.5 Å or more apart and hardly couple, so they would be paramagnetic at all but the lowest temperatures.", "The gap depends on the order: in r²SCAN+rVV10 and on the same k-points, another state, with opposed spins and no net moment, has a gap that is 0.06 eV wider."]}, "run_times": {"this_property": ["HSE06 single point with band energies (18 atoms, 8 k-points, bands at 4 k-points, spin-polarised): 59 s on 32 vCPUs (Intel Xeon)."]}}